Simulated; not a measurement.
{"formula": "Sr3W2O9", "space_group": "C2/c", "property": "a calculation that gave no result", "of": {"calculation": "a search for hops in a learned potential", "settings": {"ion": "O", "by": "vacancy"}}, "method": {"name": "a search for hops in a learned potential, for the crystal as relaxed in r²SCAN", "program": "UPET 0.3.1, and the DFT code"}, "notes": ["The remaining notes are on the crystal's structure and ground state.", "The measured crystal that matches it was made under high pressure, and may be only metastable at normal pressure.", "In a wide-gap oxide of Ti, V, Nb, Ta, Mo or W, the gap in r²SCAN is typically 0 to 15% below the measured edge of absorption, by our tests."], "structure": {"cell": {"a": 9.666, "b": 5.585, "c": 13.778, "beta": 103.15}, "sites": [["Sr", "4e", 0, 0.2405, 0.25], ["Sr", "8f", 0.1036, 0.2517, 0.5629], ["W", "8f", 0.1988, 0.259, 0.844], ["O", "4e", 0, 0.7472, 0.25], ["O", "8f", 0.1163, 0.2061, 0.0906], ["O", "8f", 0.1202, 0.4829, 0.9124], ["O", "8f", 0.158, 0.0075, 0.4061], ["O", "8f", 0.2441, 0.4295, 0.2614]], "relaxed_in": "r²SCAN", "starting_structure": "a measured one from the Crystallography Open Database"}, "ground_state": {"method": "r²SCAN", "program": "dft", "energy_above_hull_meV_per_atom": 17, "magnetic_order": "none"}, "notes_on_the_results": {"notes": ["No barrier is given for O by vacancies, since the search in the learned potential failed to reach the saddle of a hop that may decide the barrier, and a second search, in PET-OMat, gave no sound path either. So DFT had no sound path to calculate. The search ran in the learned potential PET-MAD, in a supercell of 84 atoms that repeats every 9.7 Å, with the crystal's lattice held. The vacancy and its saddles were then relaxed again in a cell of 252 atoms (15.9 Å), whose energies are given. The potential has no notion of charge. The vacancy is lowest at O1. It is 0.03 eV higher when spread out, with 4 O atoms off their sites in place of 5, whose sites span 5.58 Å. A plain vacancy at O2 or O3 or O4 or O5 isn't stable. Energies are counted from the vacancy's lowest form. The vacancy's lowest hops are one from O1 to O1, in which 2 atoms move, but not in step, by 4.04 and 3.71 Å, with its saddle at 0.17 eV (2.25 in the smaller cell); one from the spread-out form on O1/O5/O5/O5/O5 to the spread-out form on O1/O5/O5/O5/O5, in which 7 atoms move, but not in step, by 2.71, 2.59, 1.18, 0.99, 0.98, 0.98 and 0.79 Å, at 0.21 eV; one from O1 to O1, in which 2 atoms move together, by 2.93 and 2.71 Å, at 0.27 eV; one from the spread-out form on O1/O5/O5/O5/O5 to the spread-out form on O1/O5/O5/O5/O5, in which 8 atoms move, but not in step, by 3.60, 1.87, 1.18, 0.99, 0.99, 0.98, 0.79 and 0.79 Å, at 0.30 eV; one from the spread-out form on O1/O5/O5/O5/O5 to the spread-out form on O1/O5/O5/O5/O5, in which 8 atoms move, but not in step, by 3.60, 2.59, 2.17, 1.18, 1.18, 0.99, 0.98 and 0.79 Å, at 0.43 eV in the smaller cell. A saddle that is given only for the smaller cell couldn't be followed into the larger. Of 80 candidate hops, 8 were followed to a saddle. As the potential relaxes them, without DFT, the hops that it followed to a saddle cross the crystal along b at 0.17 eV, which is at best an upper limit. That figure doesn't count as a value. Halfway along, and roughly relaxed by the potential in the smaller cell, one hop whose saddle wasn't reached lies at 1.14 eV. The search broke down there, so that is no result. The search was then repeated with PET-OMat as the potential. As the potential relaxes them, without DFT, the hops that it followed to a saddle cross the crystal in the (2 0 −1) plane at 1.77 eV, which is at best an upper limit. That figure doesn't count as a value. Halfway along, and roughly relaxed by the potential in the smaller cell, 3 hops whose saddles weren't reached lie at 0.05 eV, 0.46 eV and 2.45 eV. The search broke down there, so that is no result. Every barrier, place, length and energy here, but the perfect crystal's, comes from structures that the learned potential relaxed and DFT didn't. Fixed settings of the search for hops, unless a run says otherwise: BFGS relaxes the defect's forms to 0.015 eV/Å or for 150 steps, whichever comes first. Each hop is first relaxed halfway along, in up to 5 of the roomiest ways past the atoms in between. Only hops that may bear on a barrier, and a few more, get a band, by one of those ways. Another way gets one only if its middle lies below that band's top, so a lower way can be missed. A band starts with 5 to 9 images between its ends, and has springs of 1 eV/Å² and the improved tangent. FIRE moves it to 0.3 eV/Å or for 25 steps, and then, with its top image climbing and looser limits for the others, to 0.04 eV/Å or for 80 steps. A band that passes a resting place is split there. A top image that hasn't settled is then moved on its own, by BFGS. A hop is given up if its ends relax to other places, if over 0.12 eV/Å is left on its top image, or if an atom jumps over 2.2 Å between images. In a larger cell BFGS relaxes each form and saddle to 0.01 eV/Å or for 110 steps, with a saddle kept from moving along its band. Any band still running 120 minutes into the search is stopped, and so is any relaxation at 180 minutes. Within one search, any second potential only recalculates the energies, with no atom moved, and its figures aren't given here."]}, "run_times": {"this_calculation": ["The learned potential PET-MAD, relaxations and nudged elastic bands for a vacancy's hops, then single points of the smaller cell in PET-OMat (83 atoms, at least 8 paths, minima and saddles relaxed again with 251 atoms): 2.1 h on 16 vCPUs (AMD EPYC).", "The learned potential PET-OMat, relaxations and nudged elastic bands for a vacancy's hops, then single points of the smaller cell in PET-MAD (83 atoms, at least 9 paths, minima and saddles relaxed again with 251 atoms): 28 min on 16 vCPUs (AMD EPYC).", "Together these used 42 vCPU-hours."]}}